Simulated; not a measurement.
{"formula": "Sr4NiFe3O12", "space_group": "Im-3m", "property": "optical response and colour of a metal", "method": {"name": "r²SCAN+U (U = 2.4 eV on Ni and 2.5 eV on Fe)", "program": "dft", "known_error": "In our tests on 21 metals, its reflectance near 633 nm missed the measured one by 4 percentage points in the median, but by 19 to 28 in copper, TiN and AuAl₂, and in an earlier test by 38 in VN."}, "notes": ["The spectrum is that of independent particles, without local fields or spin–orbit coupling. The free electrons' damping isn't calculated, but taken as 0.1 eV. The transitions between bands are smeared by 0.1 eV, and their lifetimes, which would smooth peaks and dips, are left out.", "A reflectance is a flat surface's at normal incidence, and the colour is that of its mirror reflection in daylight. They and ε are means over polarisations. The film is free-standing and has that mean ε, and the sunlight is AM1.5G. The sphere is far smaller than the wavelength, and a value for a range is a mean over photon energy. The dip is the lowest clear local minimum from 390 to 750 nm, and its place is only rough.", "These are the figures of the magnetic order that is given, and can change much with that order. The plasma energy and colour can be far off if the moments are false.", "The lowest plasmon is taken as the first energy at which ε₁ rises through zero with an ε₂ under 2, or under 5 if that zero is sharp. The strongest peak of energy loss can lie far higher.", "The remaining notes are on the crystal's structure and ground state.", "r²SCAN+U can choose the wrong magnetic order, or give one to a crystal that really has none."], "caution": "The crystal's structure or ground state is in some doubt; see the notes after the results.", "values": {"unscreened_plasma_energy_of_free_electrons_eV": 3.28, "lowest_plasmon_eV": 4.32, "interband_onset_eV": null, "width_of_clear_window_above_plasmon_eV": 0.0, "reflectance_percent": {"450 nm": 43, "550 nm": 25, "633 nm": 20, "650 nm": 20}, "permittivity_at_633_nm": {"ε1": 3.1, "ε2": 3.9}, "dip_in_reflectance": {"wavelength_nm": 610, "reflectance_percent": 19}, "interband_ε2": {"0.5 eV": 9.3, "0.75 eV": 8.2, "1 eV": 6.7, "1.25 eV": 6.0, "1.5 eV": 6.5, "2 eV": 3.7, "3 eV": 8.2, "5 eV": 0.98}, "colour_CIELAB": {"L*": 57, "a*": -1, "b*": -22, "C*": 22}, "sunlight_absorbed_by_an_opaque_piece_percent": 62, "daylight_through_a_10_nm_film_percent": 59, "absorption_of_a_small_sphere_in_water_um2_per_um3": {"400 to 700 nm": 18, "700 to 1350 nm": 17}, "mean_interband_ε2_from_800_to_2500_nm": 7.2}, "structure": {"cell": {"a": 7.667}, "sites": [["Sr", "8c", 0.25, 0.25, 0.25], ["Ni", "2a", 0, 0, 0], ["Fe", "6b", 0, 0.5, 0.5], ["O", "12d", 0.25, 0, 0.5], ["O", "12e", 0.2556, 0, 0]], "relaxed_in": "r²SCAN+U (U = 2.4 eV on Ni and 2.5 eV on Fe)", "starting_structure": "a calculated one from the Alexandria database"}, "ground_state": {"method": "r²SCAN+U", "program": "dft", "energy_above_hull_meV_per_atom": 23, "magnetic_order": "ferromagnetic"}, "notes_on_the_results": {"notes": ["The mean ε₁ first rises through zero at 1.23 eV, but with an ε₂ of 6.5 that is too damped to count as a plasmon. The lowest zero that is sharp, or has little loss, is the plasmon at 4.32 eV.", "Up to 8 eV, the mean ε₂ of the transitions between bands has local peaks of 12 at 2.7 eV and 3.4 at 6.2 eV. It is already over 1 at 0.3 eV, the lowest energy that is looked at, so no onset is given. But it falls under 1 higher up. Counting only energies below 5 eV, it stays there longest from 4.64 eV, and that stretch ends at 5.76 eV. It is over 1 at the plasmon, so no clear window, in which it would stay under 1, opens there.", "Between 0.5 and 5 eV, a small sphere of it in water absorbs with its most prominent peak at 3.90 eV, where its cross-section for each volume is 97 μm² per μm³ and ε is −1.4 + 2.6i. The sphere's plasmon needs ε₁ near −3.5 and a small ε₂.", "The remaining notes are on the crystal's structure and ground state.", "The crystal comes out as a metal with its U, which suits insulators: a U favours moments, and an order of charges or orbitals that would open a gap can be missed."]}, "run_times": {"this_property": ["r²SCAN+U single point with independent-particle optics (20 atoms, 8×8×8 k-mesh, 211 bands, k·p interpolation between the k-points, spin-polarised): 81 s on 16 vCPUs (AMD EPYC)."]}}